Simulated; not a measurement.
{"formula": "TaIr", "space_group": "P2_1/m", "property": "orbital make-up of the electronic states", "method": {"name": "r²SCAN, with Löwdin's projections of the states", "program": "our DFT code", "known_error": "In our tests on 61 crystals, our DFT code and VASP agreed within 0.05 eV on a centre and 1 point on a share nine times in ten, but another choice of orbitals often changes a share by 10 to 60% of itself, and typically moves a centre by 0.1 eV, or by 0.3 for an early metal's d and 0.7 for a metal's p."}, "notes": ["Our DFT code projects the states on free atoms' orbitals, made orthogonal by Löwdin's method, and our own script averages over energy, so counts and shares are approximate.", "A shell's centre is the mean energy of the middle 80% of its filled states, over all its element's atoms, and its marks are the means around their 10% and 90% points. Its count includes its share of the bonds, so a formally empty shell has one too.", "Energies are from the Fermi level, and states are counted down to −12 eV, or −17 for Ta 5d. A shell may have gaps between its marks, so its centre is a mean and needn't be a level. Weight in a distant band can pull a mark far out, and the centre too.", "Densities of states are of both spins, and are converged to about 5%, except beside narrow peaks and in dips. Those at the Fermi level are averaged over about 0.1 eV, so beside a steep edge they take in its tail.", "The rest of the states lies in shells that aren't named, such as most elements' outer s, or in no orbital, as between the atoms. Most metals' empty p shells aren't projected on, so their neighbours' counts and shares take in part of that weight.", "These states are calculated without spin–orbit coupling, which would split Ir 5d and Ta 5d."], "structure": {"cell": {"a": 2.847, "b": 4.61, "c": 4.93, "beta": 96.67}, "sites": [["Ta", "2e", 0.0881, 0.25, 0.3098], ["Ir", "2e", 0.4697, 0.25, 0.8183]], "relaxed_in": "r²SCAN", "starting_structure": "a calculated one from the Alexandria database"}, "values": {"filled_shells": {"Ta 5d": {"electrons_per_atom": 3.9, "centre_eV": -3.09, "lower_mark_eV": -5.9, "upper_mark_eV": -0.5}, "Ir 5d": {"electrons_per_atom": 7.9, "centre_eV": -3.54, "lower_mark_eV": -5.6, "upper_mark_eV": -1.4}}, "states_at_the_fermi_level_per_eV_per_atom": 0.57, "mean_states_per_eV_per_atom_in_ranges_from_the_fermi_level": {"−1.5 to 0 eV": 0.75, "−0.3 to 0 eV": 0.67, "0 to 0.3 eV": 0.51, "0 to 1.5 eV": 0.62}, "shares_at_the_fermi_level_percent": {"Ta 5d": 54, "Ir 5d": 30, "the rest": 16}, "states_at_the_fermi_level_per_eV_per_atom_of_its_element": {"Ta 5d": 0.61, "Ir 5d": 0.34}}, "ground_state": {"method": "r²SCAN", "program": "our DFT code", "energy_above_hull_meV_per_atom": 1, "magnetic_order": "none"}, "notes_on_the_results": {"notes": ["Within 1.5 eV of the Fermi level the density of states, per eV and atom and averaged over about 0.1 eV, is highest (0.91) at −1.25 eV. Within 1.5 eV of the Fermi level it is lowest (0.48) at +0.40 eV."]}, "run_times": {"this_property": ["Our DFT code, r²SCAN single point with density of states (4 atoms, 728 k-points, 4,508-point k-mesh for the density of states): 26 s on 16 vCPUs (Intel Xeon)."]}}